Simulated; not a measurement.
{"formula": "Li3CuTe2", "space_group": "Ibam", "property": "spin–orbit splittings at the band edges", "method": {"name": "r²SCAN with spin–orbit coupling", "program": "dft", "known_error": "In our tests on 11 semiconductors with no atom heavier than tellurium, r²SCAN's split-off energies were typically 5% under the measured ones (in Carrier and Wei, arXiv:cond-mat/0403409), while its gaps are usually too narrow, and its spin splittings have had only one test against measurement (Sakano et al., arXiv:1205.3005)."}, "notes": ["The bands, and so the gap, were made self-consistent with spin–orbit coupling, with no atom moved.", "The crystal has an inversion, which with time reversal keeps every level twofold, so no band's spins are split.", "Coordinates of k are in the reciprocal axes of the conventional cell.", "The remaining notes are on the crystal's structure and ground state.", "r²SCAN puts Cu's and Ag's filled d levels too high, so such a compound's gap is typically 0.6 to 1.1 eV too narrow, and can close.", "With spin–orbit coupling a gap in r²SCAN is usually too narrow, so it needn't be nearer the real one than the gap without."], "structure": {"cell": {"a": 6.605, "b": 13.517, "c": 5.588}, "sites": [["Li", "4a", 0, 0, 0.25], ["Li", "8j", 0.175, 0.3287, 0], ["Cu", "4b", 0.5, 0, 0.25], ["Te", "8j", 0.2453, 0.6217, 0]], "relaxed_in": "r²SCAN", "starting_structure": "a calculated one from the Alexandria database"}, "values": {"r²SCAN_gap_without_the_coupling_eV": 2.25, "r²SCAN_gap_with_the_coupling_eV": 2.09, "valence_top_at": "Γ", "conduction_bottom_at": "near k = (0.14, 0.67, 0)", "valence_split_off_energy_eV": 0.59, "valence_spin_splitting_meV": 0, "valence_spin_splitting_coefficient_α_eV_Å": 0, "conduction_spin_splitting_meV": 0, "conduction_spin_splitting_coefficient_α_eV_Å": 0}, "ground_state": {"method": "r²SCAN", "program": "dft", "energy_above_hull_meV_per_atom": 51, "magnetic_order": "none"}, "notes_on_the_results": {"notes": ["Without the coupling, the valence edge at Γ has three levels within 214 meV. With it, the second pair of levels there lies 102 meV lower than the first, and the third 665 meV lower. That fits one threefold level which the crystal field has split, with a split-off energy of 592 meV, though the levels' orbitals weren't examined.", "Without the coupling, the conduction edge isn't a threefold level that lies clear of the other bands, so it gets no split-off energy."]}, "run_times": {"this_property": ["r²SCAN+SOC single point with band energies (12 atoms, 48 k-points, with a search for the band edges over many further k-points): 9 s on 16 vCPUs (Intel Xeon)."]}}